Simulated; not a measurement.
{"formula": "BaCuSi4O10", "space_group": "P4/ncc", "property": "electronic permittivity and Born charges", "method": {"name": "HSE06 perturbation theory, with the ions held, on the structure from r²SCAN, in its magnetic order", "program": "dft", "known_error": "In our tests of HSE06 on 15 magnetic insulators, beside four in which it gave no value or didn't finish, the electronic permittivity was typically 6% from the measured one, and no crystal's mean error was much over 10%, except in two compounds of Eu, whose values were 20 and 51% too high."}, "notes": ["The indices and the reflectance, at normal incidence, hold well below the gap and above the vibrations, and the polarisability is by Clausius and Mossotti's relation. A single permittivity is a mean over directions, and the single index and the reflectance follow from the mean electronic permittivity. The principal indices are listed lowest first, and the birefringence is their spread.", "Tensors have x along a and y in the plane of a and b, and a Born tensor is that of the atom at its site's listed position, with a row for each direction of the field. An element's sites are numbered in the structure's order.", "The structure's stability wasn't tested in HSE06.", "The remaining notes are on the crystal's structure and ground state.", "r²SCAN can choose the wrong magnetic order, or give one to a crystal that really has none."], "caution": "The crystal's structure or ground state is in some doubt; see the notes after the results.", "values": {"electronic_permittivity": 2.57, "refractive_index": 1.6, "principal_refractive_indices": [1.575, 1.616, 1.616], "birefringence": 0.041, "reflectance_below_the_gap": 0.054, "electronic_polarisability_Å3_per_formula_unit": 18.5, "electronic_permittivity_tensor": [[2.61, 0, 0], [0, 2.61, 0], [0, 0, 2.48]], "born_charges_e": [{"site": "Ba", "mean": 2.67, "tensor": [[2.55, -0.02, 0], [0.02, 2.55, 0], [0, 0, 2.9]]}, {"site": "Cu", "mean": 1.85, "tensor": [[2.43, 0.02, 0], [-0.02, 2.43, 0], [0, 0, 0.7]]}, {"site": "Si", "mean": 3.35, "tensor": [[3.42, -0.02, -0.08], [0.08, 3.28, -0.04], [0.02, 0.05, 3.36]]}, {"site": "O1", "mean": -1.8, "tensor": [[-1.16, -0.1, 0.39], [-0.1, -1.16, 0.39], [0.33, 0.33, -3.08]]}, {"site": "O2", "mean": -1.87, "tensor": [[-1.3, 0.21, 0.23], [0.23, -3.04, -0.02], [0.19, -0.02, -1.26]]}, {"site": "O3", "mean": -1.71, "tensor": [[-1.96, -0.41, 0.1], [-0.34, -1.73, 0.4], [-0.02, 0.33, -1.46]]}]}, "measured": ["Measured: refractive index 1.633 (effenbergerite, at 589 nm, in the basal plane).", "Measured: refractive index 1.593 (at 589 nm, least principal value)."], "structure": {"origin_choice": 2, "cell": {"a": 7.452, "c": 16.291}, "sites": [["Ba", "4b", 0.75, 0.25, 0], ["Cu", "4c", 0.25, 0.25, 0.0954], ["Si", "16g", 0.016, 0.0629, 0.3455], ["O", "8f", 0.527, 0.473, 0.25], ["O", "16g", 0.0006, 0.2218, 0.8637], ["O", "16g", 0.0283, 0.1178, 0.0911]], "relaxed_in": "r²SCAN", "starting_structure": "a measured one from the Crystallography Open Database"}, "ground_state": {"method": "r²SCAN", "program": "dft", "energy_above_hull_meV_per_atom": 4, "magnetic_order": "ferromagnetic", "kind_of_order_is_decided_in_this_method": false}, "notes_on_the_results": {"notes": ["The remaining notes are on the crystal's structure and ground state.", "The magnetic order is undecided, since the lowest states are too close to rank with confidence.", "Without a U, the gap in r²SCAN of a compound with moments on an open d shell can be several times too narrow."]}, "run_times": {"this_property": ["HSE06 single point (64 atoms, 8 k-points, spin-polarised): 58 s on 16 vCPUs (AMD EPYC).", "HSE06 DFPT permittivity and Born charges with their ground state (64 atoms, 8 k-points, further k-points of its own for the field's response, spin-polarised): 24 min on 32 vCPUs (Intel Xeon).", "Together these used 13 vCPU-hours."]}}